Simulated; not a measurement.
{"formula": "SrRuO4", "space_group": "I4_1/a", "property": "band gap", "method": {"name": "HSE06, without phonons or spin–orbit coupling", "program": "our DFT code", "known_error": "In our one test on a magnet of a 4d or 5d metal HSE06's gap was about 2 eV wider than the measured one, and in 44 magnetic insulators of 3d metals it missed by 0.7 eV on average."}, "notes": ["Whether the gap is direct is judged in the zone of the magnetic cell, which is twice as large as the crystal's primitive cell and folds its bands.", "An atomic sphere holds only a third to three quarters of a 4d or 5d ion's spin.", "The remaining notes are on the crystal's structure and ground state.", "r²SCAN can choose the wrong magnetic order, or give one to a crystal that really has none."], "caution": "The crystal's structure or ground state is in some doubt; see the notes after the results.", "values": {"band_gap_eV": 2.18, "gap_type": "indirect", "least_direct_gap_eV": 2.22, "sizes_of_the_largest_moments_within_atomic_spheres_μB": {"Ru": 0.84, "O": 0.17}}, "structure": {"origin_choice": 2, "cell": {"a": 5.379, "c": 12.096}, "sites": [["Sr", "4a", 0, 0.25, 0.125], ["Ru", "4b", 0, 0.25, 0.625], ["O", "16f", 0.1368, 0.0102, 0.7052]], "relaxed_in": "r²SCAN", "starting_structure": "a calculated one from the Open Quantum Materials Database"}, "ground_state": {"method": "r²SCAN", "program": "our DFT code", "energy_above_hull_meV_per_atom": 0, "band_gap_eV": 0.89, "magnetic_order": "antiferromagnetic"}, "notes_on_the_results": {"notes": ["The remaining notes are on the crystal's structure and ground state.", "An estimate puts this formula's other structure higher. It rests on a stored DFT result in VASP's r²SCAN, shifted by a fit to the scale of our DFT code's r²SCAN. Only the shift depends on a structure that a learned potential relaxed.", "The ground state leaves out spin–orbit coupling, which is strong on Ru, and can change or remove the moments, and with them the order and any gap."]}, "run_times": {"this_property": ["Our DFT code, HSE06 single point with band energies (24 atoms, 3×3×3 k-mesh, bands at 1 k-point, spin-polarised): 4.3 min on 16 vCPUs (Intel Xeon)."]}}